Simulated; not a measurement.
{"formula": "CsK2TlCl4", "space_group": "P2/m", "property": "spin–orbit splittings at the band edges", "method": {"name": "r²SCAN with spin–orbit coupling", "program": "dft", "known_error": "In our tests on 11 semiconductors with no atom heavier than tellurium, r²SCAN's split-off energies were typically 5% under the measured ones (in Carrier and Wei, arXiv:cond-mat/0403409), while its gaps are usually too narrow, and its spin splittings have had only one test against measurement (Sakano et al., arXiv:1205.3005)."}, "notes": ["The bands, and so the gap, were made self-consistent with spin–orbit coupling, with no atom moved.", "The crystal has an inversion, which with time reversal keeps every level twofold, so no band's spins are split.", "Coordinates of k are in the reciprocal axes of the conventional cell.", "The remaining notes are on the crystal's structure and ground state.", "Without spin–orbit coupling, the gap in r²SCAN+rVV10 of a halide of Tl or Pb is typically about 10% too narrow.", "With spin–orbit coupling a gap in r²SCAN+rVV10 is usually too narrow, so it needn't be nearer the real one than the gap without."], "structure": {"cell": {"a": 7.825, "b": 4.514, "c": 7.988, "beta": 108.98}, "sites": [["Cs", "1a", 0, 0, 0], ["K", "1f", 0, 0.5, 0.5], ["K", "1g", 0.5, 0, 0.5], ["Tl", "1e", 0.5, 0.5, 0], ["Cl", "2m", 0.2548, 0, 0.7343], ["Cl", "2n", 0.2686, 0.5, 0.2736]], "relaxed_in": "r²SCAN+rVV10", "starting_structure": "a calculated one from the Alexandria database"}, "values": {"r²SCAN_gap_without_the_coupling_eV": 4.47, "r²SCAN_gap_with_the_coupling_eV": 4.2, "valence_top_at": "zone-boundary point k = (0, 0, 0.5)", "conduction_bottom_at": "zone-boundary point k = (0.5, 0, 0)", "valence_spin_splitting_meV": 0, "valence_spin_splitting_coefficient_α_eV_Å": 0, "conduction_spin_splitting_meV": 0, "conduction_spin_splitting_coefficient_α_eV_Å": 0}, "ground_state": {"method": "r²SCAN+rVV10", "program": "dft", "energy_above_hull_meV_per_atom": 32, "magnetic_order": "none"}, "notes_on_the_results": {"notes": ["Without the coupling, neither edge is a threefold level that lies clear of the other bands, so no split-off energy is given."]}, "run_times": {"this_property": ["r²SCAN single point, 2 runs (8 atoms): 5 s (32 k-points) and 9 s (128 k-points) on 4 vCPUs (AMD EPYC).", "r²SCAN single point with band energies, 2 runs (8 atoms, 32 k-points): 7 s (bands at 10 k-points) and 9 s (bands at 94 k-points) on 4 vCPUs (AMD EPYC).", "r²SCAN+SOC single point with band energies (8 atoms, 32 k-points, with a search for the band edges over many further k-points): 5 s on 16 vCPUs (AMD EPYC).", "Together these used 3.3 vCPU-minutes."]}}